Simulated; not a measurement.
{"formula": "Lu3ScO6", "space_group": "R-3", "property": "dielectric response", "method": {"name": "r²SCAN perturbation theory, at 0 K", "program": "dft", "known_error": "In our tests against measurements, in r²SCAN, electronic permittivities under 5, in transition metals' compounds, were typically 10% off (4 crystals), and static ones under 20 were 4% off (85, mostly measured at room temperature)."}, "notes": ["The indices and the reflectance, at normal incidence, hold well below the gap and above the vibrations, and the polarisability is by Clausius and Mossotti's relation. A single permittivity is a mean over directions, and the single index and the reflectance follow from the mean electronic permittivity. The principal indices are listed lowest first, and the birefringence is their spread.", "Tensors have x along a and y in the plane of a and b, and a Born tensor is that of the atom at its site's listed position, with a row for each direction of the field. An element's sites are numbered in the structure's order.", "The listed frequencies are harmonic, at Γ and transverse, with each degenerate set given once. Stability away from Γ wasn't calculated.", "The remaining notes are on the crystal's structure and ground state.", "The gap in r²SCAN is typically 20 to 30% too narrow, by our tests."], "structure": {"cell": {"a": 9.266, "c": 10.786}, "sites": [["Lu", "18f", 0.0411, 0.2666, 0.2063], ["Sc", "3a", 0, 0, 0], ["Sc", "3b", 0, 0, 0.5], ["O", "18f", 0.0258, 0.2112, 0.4024], ["O", "18f", 0.0279, 0.1865, 0.8771]], "relaxed_in": "r²SCAN", "starting_structure": "a guess, made by putting other elements into another crystal's structure, and relaxing or resizing it with learned potentials"}, "values": {"static_permittivity": 12.6, "electronic_permittivity": 3.94, "ionic_permittivity": 8.62, "refractive_index": 1.98, "principal_refractive_indices": [1.972, 1.991, 1.991], "birefringence": 0.019, "reflectance_below_the_gap": 0.109, "electronic_polarisability_Å3_per_formula_unit": 15.8, "static_permittivity_tensor": [[13.1, 0, 0], [0, 13.1, 0], [0, 0, 11.4]], "electronic_permittivity_tensor": [[3.96, 0, 0], [0, 3.96, 0], [0, 0, 3.89]], "born_charges_e": [{"site": "Lu", "mean": 3.56, "tensor": [[3.83, 0.09, 0.08], [0.12, 3.41, -0.02], [0.03, -0.1, 3.43]]}, {"site": "Sc1", "mean": 3.8, "tensor": [[3.41, -0.02, 0], [0.02, 3.41, 0], [0, 0, 4.6]]}, {"site": "Sc2", "mean": 3.84, "tensor": [[4.27, 0.14, 0], [-0.14, 4.27, 0], [0, 0, 2.98]]}, {"site": "O1", "mean": -2.41, "tensor": [[-2.11, 0, -0.05], [0.03, -2.33, 0.36], [0.06, 0.34, -2.78]]}, {"site": "O2", "mean": -2.42, "tensor": [[-2.57, 0.12, -0.18], [0.1, -2.78, 0.33], [-0.19, 0.37, -1.92]]}], "infrared_active_frequencies_cm-1": [86, 98, 131, 144, 235, 261, 271, 276, 306, 344, 344, 357, 372, 382, 412, 420, 483, 498, 569, 593], "permittivity_that_each_adds": [0.0, 0.03, 0.05, 0.0, 0.03, 1.52, 0.57, 0.16, 0.37, 0.12, 2.79, 0.4, 0.62, 0.26, 0.63, 0.79, 0.07, 0.11, 0.05, 0.04], "other_optical_frequencies_cm-1": [113, 127, 134, 154, 177, 194, 286, 322, 357, 391, 393, 399, 433, 478, 519, 594, 622, 659], "highest_polar_longitudinal_frequency_cm-1": 654}, "ground_state": {"method": "r²SCAN", "program": "dft", "energy_above_hull_meV_per_atom": 0, "magnetic_order": "none"}, "notes_on_the_results": {"notes": ["Of the 8.62 that the ions add to the mean permittivity, 2.79 comes from the vibration at 344 cm⁻¹ (kinetic energy 56% O and 42% Sc), 1.52 from that at 261 cm⁻¹ (56% O, 26% Sc and 18% Lu) and 0.79 from that at 420 cm⁻¹ (81% O and 18% Sc). The polar vibrations' mean frequency, weighted by what each adds and taken over inverse squares, is 327 cm⁻¹. That leaves out those under 235 cm⁻¹, which together add only 0.08.", "The lowest optical vibration's kinetic energy is 86% Lu, and the highest one's 100% O.", "The structure's symmetry forbids piezoelectricity."]}, "run_times": {"this_property": ["r²SCAN DFPT Γ-point phonons, permittivity and Born charges with their ground state (20 atoms, 54 k-points): 8.6 min on 16 vCPUs (AMD EPYC)."]}}